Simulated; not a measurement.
{"formula": "V2MoAu", "space_group": "P4/nmm", "property": "altermagnetism and spin splitting", "method": {"name": "r²SCAN", "program": "dft", "known_error": "Its classing of a given order agreed with a second analysis for all 137 antiferromagnets in our tests, so it is as sure as the calculated order and structure."}, "notes": ["The values leave out spin–orbit coupling.", "The remaining notes are on the crystal's structure and ground state.", "r²SCAN can give a metal moments that are too large, or that the real one lacks, and can choose the wrong order."], "values": {"is_altermagnet": false, "largest_spin_moment_within_a_sphere_μB": 0.82}, "structure": {"origin_choice": 2, "cell": {"a": 3.096, "c": 12.459}, "sites": [["V", "2c", 0.25, 0.25, 0.0625], ["V", "2c", 0.25, 0.25, 0.2954], ["Mo", "2c", 0.25, 0.25, 0.8191], ["Au", "2c", 0.25, 0.25, 0.5765]], "relaxed_in": "r²SCAN", "starting_structure": "a calculated one from the Alexandria database"}, "ground_state": {"method": "r²SCAN", "program": "dft", "energy_above_hull_meV_per_atom": 44, "magnetic_order": "antiferromagnetic"}, "notes_on_the_results": {"notes": ["In the calculated order, spins are parallel out to 4.38 Å, and opposed in all of the V2–V2 pairs at 5.55 Å and in none at 6.19 Å. That leaves out the V atoms with smaller moments. An element's sites are numbered as they come in the structure. The real crystal's pattern can be another.", "It isn't an altermagnet, since an inversion takes one spin's atoms to the other's, which makes the two spins' bands the same at every k-point. None of the orders that were searched is one."]}}